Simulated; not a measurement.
{"formula": "Mn2ZnGa", "space_group": "Pmmn", "property": "orbital make-up of the electronic states", "method": {"name": "r²SCAN, with Löwdin's projections of the states", "program": "our DFT code", "known_error": "In our tests on 61 crystals, our DFT code and VASP agreed within 0.05 eV on a centre and 1 point on a share nine times in ten, but another choice of orbitals often changes a share by 10 to 60% of itself, and typically moves a centre by 0.1 eV, or by 0.3 for an early metal's d and 0.7 for a metal's p."}, "notes": ["Our DFT code projects the states on free atoms' orbitals, made orthogonal by Löwdin's method, and our own script averages over energy, so counts and shares are approximate.", "A shell's centre is the mean energy of the middle 80% of its filled states, over all its element's atoms, and its marks are the means around their 10% and 90% points. Its count includes its share of the bonds, so a formally empty shell has one too.", "In our tests against measurement (in arXiv:1505.05245 and arXiv:2007.11150), r²SCAN put the d states of Zn and Cd 1.6 to 3.2 eV too high.", "Energies are from the Fermi level, and states are counted down to −12 eV, or −17 for Zn 3d, Ga 4s and Ga 4p. A shell may have gaps between its marks, so its centre is a mean and needn't be a level. Weight in a distant band can pull a mark far out, and the centre too.", "Densities of states are of both spins, and are converged to about 5%, except beside narrow peaks and in dips. Those at the Fermi level are averaged over about 0.1 eV, so beside a steep edge they take in its tail.", "The rest of the states lies in shells that aren't named, such as most elements' outer s, or in no orbital, as between the atoms. Most metals' empty p shells aren't projected on, so their neighbours' counts and shares take in part of that weight.", "The remaining notes are on the crystal's structure and ground state.", "r²SCAN can give a metal moments that are too large, or that the real one lacks, and can choose the wrong order.", "r²SCAN's large moments on Mn made several metals' volumes over 5% too large in our tests."], "values": {"filled_shells": {"Mn 3d": {"electrons_per_atom": 5.7, "centre_eV": -2.92, "lower_mark_eV": -4.5, "upper_mark_eV": -1.0}, "Zn 3d": {"electrons_per_atom": 9.9, "centre_eV": -7.68, "lower_mark_eV": -7.9, "upper_mark_eV": -7.3}, "Ga 4s": {"electrons_per_atom": 1.4, "centre_eV": -7.23, "lower_mark_eV": -9.6, "upper_mark_eV": -2.7}, "Ga 4p": {"electrons_per_atom": 3.1, "centre_eV": -3.53, "lower_mark_eV": -7.2, "upper_mark_eV": -0.9}}, "states_at_the_fermi_level_per_eV_per_atom": 0.5, "mean_states_per_eV_per_atom_in_ranges_from_the_fermi_level": {"−1.5 to 0 eV": 0.52, "−0.3 to 0 eV": 0.47, "0 to 0.3 eV": 0.35, "0 to 1.5 eV": 0.67}, "shares_at_the_fermi_level_percent": {"Mn 3d": 72, "Ga 4p": 12, "Ga 4s": 1, "Zn 3d": 1, "the rest": 14}, "states_at_the_fermi_level_per_eV_per_atom_of_its_element": {"Mn 3d": 0.72, "Zn 3d": 0.016, "Ga 4s": 0.022, "Ga 4p": 0.24}}, "structure": {"origin_choice": 2, "cell": {"a": 3.899, "b": 7.229, "c": 4.019}, "sites": [["Mn", "4e", 0.25, 0.5, 0.2455], ["Zn", "2a", 0.25, 0.25, 0.7407], ["Ga", "2b", 0.25, 0.75, 0.7313]], "relaxed_in": "r²SCAN", "starting_structure": "a calculated one from the Alexandria database"}, "ground_state": {"method": "r²SCAN", "program": "our DFT code", "energy_above_hull_meV_per_atom": null, "magnetic_order": "antiferromagnetic"}, "notes_on_the_results": {"notes": ["Within 1.5 eV of the Fermi level the density of states, per eV and atom and averaged over about 0.1 eV, is highest (1.10) at +1.30 eV. Within 1.5 eV of the Fermi level it is lowest (0.28) at +0.25 eV.", "The remaining notes are on the crystal's structure and ground state.", "The starting structure has space group Fm-3m with 4 atoms in the primitive cell.", "Against the structure on which the magnetic orders were first compared, the change to the lowest one's structure strains the crystal by up to 17.0% and shifts atoms by up to 0.08 Å.", "The search for the ground state also went on from the structure and moments of another calculation of this crystal, which had ended lower than its usual starts, and whose times aren't counted here. That calculation began from its own structure, in space group I4/mmm, which may have been a measured one."]}, "run_times": {"this_property": ["Our DFT code, r²SCAN single point with density of states (16 atoms, 225 k-points, 1,224-point k-mesh for the density of states, spin-polarised): 6.6 min on 4 vCPUs (Intel Xeon)."]}}